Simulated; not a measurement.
{"formula": "AgAlO2", "space_group": "I-42d", "property": "relaxed structure and formation energy", "method": {"name": "r²SCAN", "program": "dft", "known_error": "On oxides and halides in our tests, it missed measured formation enthalpies by 0.07 eV per atom and volumes by 1% on average. Its competing phases and elements may have used any of our builds. Put on one zero, their energies agreed within 0.13 meV per atom in nine of ten, but about one magnetic run in fifty ended in another state."}, "notes": ["The hull is built from a list of measured and predicted phases of these elements, in the same method. Most of those were relaxed by a learned potential and then loosely by DFT, which in a few left the potential's cell as it was.", "In our tests the cohesive energies of 22 transition metals missed by 0.4 eV per atom on average, and a compound carries its elements' errors in proportion.", "The formation energy is relative to fcc Ag, fcc Al and O₂ molecules.", "r²SCAN puts Cu's and Ag's filled d levels too high, so such a compound's gap is typically 0.8 to 1.5 eV too narrow, and can close."], "values": {"formation_energy_eV_per_atom": -2.098, "energy_above_hull_meV_per_atom": 84, "cohesive_energy_eV_per_atom": 5.13, "band_gap_eV": 1.17, "gap_is_direct": false, "least_direct_gap_eV": 1.43, "density_g_per_cm3": 5.48, "volume_Å3_per_atom": 12.65, "magnetic_order": "none", "dimensions_of_bonding": 3, "is_polar": false, "nearest_neighbours_Å": {"Al–O": 1.76, "Ag–O": 2.4}, "neighbours": {"Ag": "4 O at 2.40 Å [AgO₄, with angles of 100 and 130°]", "Al": "4 O at 1.76 Å [AlO₄ tetrahedron]", "O": "2 Al at 1.76 Å (132° apart) and 2 Ag at 2.40 Å"}, "shortest_distances_of_other_pairs_Å": {"Ag–Ag": 3.22, "Ag–Al": 3.22, "Al–Al": 3.22}, "lowest_mixture_of_other_formulas": [{"formula": "Al2O3", "space_group": "R-3c", "share_of_atoms": 0.625, "formation_energy_eV_per_atom": -3.308, "structure_is_from": "the Materials Project"}, {"formula": "Ag2O", "space_group": "Pn-3m", "share_of_atoms": 0.375, "formation_energy_eV_per_atom": -0.148, "structure_is_from": "the Materials Project"}], "energy_above_that_mixture_meV_per_atom": 25}, "measured": ["Measured on AgAlO2 (β, cristobalite type): band gap 2.95 eV.", "Measured on AgAlO2 (β, cristobalite type): band gap 2.83 eV.", "Measured on AgAlO2 (Pna21): band gap 2.95 eV (powder).", "Measured on AlAgO2 (P63/mmc): volume 11.09 Å³/atom (diffraction)."], "structure": {"cell": {"a": 4.981, "c": 8.158}, "sites": [["Ag", "4a", 0, 0, 0], ["Al", "4b", 0, 0, 0.5], ["O", "8d", 0.3572, 0.25, 0.125]], "relaxed_in": "r²SCAN", "before_relaxation": {"source": "a guess, made by putting other elements into a known structure and scaling its cell", "space_group": "I-42d", "cell": {"a": 5.001, "c": 9.01}, "sites": [["Ag", "4a", 0, 0, 0], ["Al", "4b", 0, 0, 0.5], ["O", "8d", 0.3, 0.25, 0.125]]}}, "notes_on_the_results": {"notes": ["DFT reaches this structure both by itself and after a learned potential has taken the relaxation's first steps. No distortion of lower symmetry was looked for, except any that an order of spins or orbitals brings, so the crystal may be unstable against one.", "Through its 4 O, Ag shares corners with 4 Ag (Ag–O–Ag 84°) and 8 Al. Through its 4 O, Al shares corners with 8 Ag and 4 Al (Al–O–Al 132°).", "The crystal lies 84 meV per atom above another structure of this formula, a measured one (COD 1509232) in space group P6_3/mmc. That structure has a formation energy of −2.182 eV per atom and 11.0 Å³ per atom, and is listed with 8 atoms in its primitive cell. On its own mesh of k-points, that structure's gap is 1.9 eV in r²SCAN.", "No lower state came from starting with parallel or opposed spins.", "The band gap is indirect, from the zone-boundary point k = (0.5, 0, 0.5) to Γ. The least direct gap lies at Γ. Here k is in the reciprocal axes of the conventional cell."]}, "run_times": {"relaxation_and_ground_state": ["The learned potential PET-MAD, first guess at the structure, which DFT may not use (8 atoms): 11 s on 4 vCPUs (AMD EPYC).", "r²SCAN single point, 5 runs (8 atoms): from 5 s (75 k-points, light settings) to 10 s (5×5×5 k-mesh, spin-polarised) on 4 vCPUs (AMD EPYC), summing to 38 s.", "r²SCAN relaxation, 3 runs (8 atoms): from 7 s (5×5×5 k-mesh, 2 steps) to 12 s (5×5×5 k-mesh, 6 steps) on 4 vCPUs (AMD EPYC), summing to 29 s.", "r²SCAN single point with band energies, 2 runs (8 atoms, 5×5×5 k-mesh): 8 s (bands at 21 k-points) and 11 s (bands at 71 k-points) on 4 vCPUs (AMD EPYC).", "Together these used 6.5 vCPU-minutes."]}}